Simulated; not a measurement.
{"material": "P6₃/mmc PtSn(10-10) on P-6m2 WC(10-11)", "family": "joints between two conductors", "design": {"substrate": "WC", "film": "PtSn", "fit": 1}, "method": "One abrupt interface between two stoichiometric slabs in vacuum, at 0 K, with the film strained to the substrate. Indices are on the axes of each space group's standard setting. Each crystal was relaxed beforehand in r²SCAN+rVV10 in VASP. The learned potential PET-MAD ranked its faces and endings, and with D3 chose the arrangement, and but for magnetic metals and some other magnets set the film's thinning and inner displacements and each slab's far face, which DFT holds as they are. r²SCAN+rVV10 in our DFT code (PAW, 480 eV, dipole correction) relaxed up to 6 Å on each side of the interface, and the same atoms of each slab alone, for up to three pairs of endings. The values are those of the pair with the highest work of separation less the cost of its two cuts, which is the potential's less what the bare slabs gain in DFT.", "check_against_measurements": {"summary": "The works were compared with published values for 30 pairs. The 6 pairs of solid elements, whose values rest on estimated surface energies, were 0.27 J/m² off (root mean square), but the 24 of a metal on a carbide, nitride or boride, mostly measured as liquid drops and then raised by 28% (the median by which the solid metals' calculated surface energies exceed their liquids' measured surface tensions), were 1.3 J/m² too high on average, and their differences hardly beat predicting none (1.15 against 1.26 J/m²). The work functions of 41 faces, nearly all of elements, were 0.31 eV off, and 0.11 eV too low on average. Works between other compounds, and the distance, are unchecked. About a fifth of the library was added after this comparison: most of its magnets, ordered alloys and semimetals, every crystal of over 24 atoms, and those with Pr, Nd or a noble gas.", "properties": {"work of separation": {"bar": "missed, with an error in a change of 1.18 J/m², against a bar of 0.45 and 1.44 for predicting no change", "least_change_taken_as_resolved": "1.45 J/m²"}, "contact potential": {"bar": "missed, with an error in a change of 0.41 eV, against a bar of 0.30 and 0.82 for predicting no change", "least_change_taken_as_resolved": "0.45 eV"}}}, "warnings": ["Nothing tests how far the two crystals would react in time, or whether this interface could be grown. Other faces, endings or oxygen contents can give very different values."], "substrate": {"formula": "WC", "space_group": "P-6m2", "lattice_lengths_A": [2.905, 2.905, 2.833], "face": "(10-11)", "cells_in_the_ending": 1, "outer_planes_before_relaxing": "W, C at 0.3 Å, W at 1.9 Å, C at 2.2 Å", "on_the_relaxed_bare_face": "each element's outermost atom lies at a depth of 0.0 Å for W and 0.2 Å for C", "bare_work_function_eV": 4.21}, "film": {"formula": "PtSn", "space_group": "P6_3/mmc", "lattice_lengths_A": [4.128, 4.128, 5.466], "face": "(10-10)", "cells_in_the_ending": 1, "outer_planes_before_relaxing": "Sn, Pt₂ at 1.2 Å, Sn at 2.4 Å", "on_the_relaxed_bare_face": "each element's outermost atom lies at a depth of 0.0 Å for Sn and 1.1 Å for Pt", "note": "The lattice lengths are the unstrained crystal's, and the bare levels the strained film's.", "bare_work_function_eV": 4.54}, "fit": "2 cells of PtSn(10-10) on 4 of WC(10-11), with [1-210] along [11-2-3], in 44.0 Å² and 88 atoms; the film is strained by −0.6% and −1.9% in the plane and +1.6% along its normal", "values": {"work_of_separation_J_per_m2": 2.28, "shortest_distance_across_A": 2.27, "contact_potential_eV": 0.32}, "standard_errors": {}, "definitions": {"work_of_separation_J_per_m2": "The energy to part the interface into two relaxed slabs, with the film still strained.", "shortest_distance_across_A": "The shortest distance between an atom of the substrate and one of the film.", "contact_potential_eV": "The film's work function less the substrate's, on the bare faces that join."}, "search": ["the learned potential PET-MAD, with D3's dispersion, relaxed 32 placings, and has a work of separation of 2.37 J/m² for this one", "WC ends, before relaxing and in one cell of its face, in W, C at 0.3 Å, W at 1.9 Å, C at 2.2 Å", "PtSn ends, before relaxing and in one cell of its face, in Sn, Pt₂ at 1.2 Å, Sn at 2.4 Å"], "other_endings": [], "bonding": "shortest distance across 2.27 Å (Sn–C, the film's atom first); contacts within 1.17 times their covalent radii and 0.7 Å of both atoms' shortest: Sn–C 2.3 per nm² at 2.27 Å, Sn–W 6.8 per nm² at 2.67–2.89 Å, Pt–W 6.8 per nm² at 2.78–3.41 Å", "structure": {"cell_A": [[-1.452, 3.789, 0.0], [-10.167, -3.789, 0.0], [0.0, 0.0, 40.32]], "symbols": "C W C W C W C W C W C W C W C W C W C W C W C W C W C W C W C W C W C W C W C W C W C W C W C W C W C W C W C W Sn Pt Pt Sn Sn Pt Pt Sn Sn Pt Pt Sn Sn Pt Pt Sn Sn Pt Pt Sn Sn Pt Pt Sn Sn Pt Pt Sn Sn Pt Pt Sn", "substrate_atoms": 56, "positions_from_the_learned_potential_A": [[-4.36, -0.84, 6.92], [-7.26, 1.4, 7.2], [-5.81, 0.86, 8.76], [-4.36, -0.77, 9.05], [-5.81, -1.28, 10.65], [-5.81, 0.9, 10.96], [-7.26, 0.39, 12.54], [-5.81, -1.22, 12.85], [-5.81, 2.06, 14.43], [-7.26, 0.44, 14.75], [-5.81, -0.06, 16.33], [-5.81, 2.11, 16.65], [-7.26, 1.58, 18.2], [-8.78, -0.12, 18.5], [-2.91, 2.94, 6.92], [-4.36, 1.4, 7.2], [-2.91, 0.86, 8.76], [-2.91, 3.02, 9.05], [-4.36, 2.51, 10.65], [-2.9, 0.9, 10.96], [-4.36, 0.39, 12.54], [-4.36, 2.57, 12.85], [-2.91, 2.06, 14.43], [-4.36, 0.44, 14.74], [-2.91, -0.06, 16.32], [-2.91, 2.11, 16.65], [-4.37, 1.63, 18.18], [-5.76, -0.0, 18.51], [-10.17, -0.84, 6.92], [-1.45, 1.4, 7.2], [-10.17, -2.93, 8.76], [-10.17, -0.77, 9.05], [-1.45, 2.51, 10.65], [-10.17, -2.89, 10.96], [-1.45, 0.39, 12.54], [-1.45, 2.57, 12.85], [-10.17, -1.73, 14.42], [-1.46, 0.44, 14.73], [-1.46, 3.72, 16.3], [-10.17, -1.7, 16.62], [-1.45, 1.61, 18.14], [-2.95, 0.01, 18.47], [-7.26, -0.84, 6.92], [-8.71, -2.39, 7.2], [-8.72, 0.86, 8.76], [-7.26, -0.77, 9.05], [-8.72, -1.28, 10.65], [-8.71, 0.9, 10.96], [-10.17, 0.39, 12.54], [-8.71, -1.22, 12.85], [-7.26, -1.73, 14.43], [-10.16, 0.44, 14.73], [-8.7, -0.07, 16.32], [-7.26, -1.7, 16.66], [-8.71, -2.21, 18.15], [-11.55, -0.01, 18.43], [-4.39, 0.6, 33.4], [-4.95, -1.78, 32.27], [-2.37, -0.82, 32.28], [-1.85, 1.54, 31.08], [-3.66, -1.3, 29.94], [-5.66, 0.12, 28.71], [-3.12, 1.07, 28.71], [-1.12, -0.35, 27.48], [-4.39, 0.6, 26.34], [-4.95, -1.78, 25.13], [-2.39, -0.82, 25.12], [-1.8, 1.56, 23.89], [-3.73, -1.37, 22.79], [-5.61, 0.16, 21.38], [-3.13, 0.98, 21.7], [-1.29, -0.47, 20.69], [-9.47, -1.3, 33.4], [-10.04, -3.67, 32.27], [-7.46, -2.71, 32.28], [-6.93, -0.35, 31.08], [-8.75, -3.19, 29.94], [-10.75, -1.77, 28.71], [-8.2, -0.83, 28.71], [-6.21, -2.24, 27.48], [-9.47, -1.3, 26.34], [-10.01, -3.66, 25.1], [-7.48, -2.72, 25.09], [-6.94, -0.35, 23.82], [-8.77, -3.13, 22.7], [-10.7, -1.73, 21.4], [-8.25, -0.74, 21.43], [-6.2, -2.18, 20.47]], "relaxed_positions_A": [[-4.36, -0.84, 6.92], [-7.26, 1.4, 7.2], [-5.81, 0.86, 8.76], [-4.36, -0.77, 9.05], [-5.81, -1.28, 10.65], [-5.81, 0.9, 10.96], [-7.26, 0.39, 12.54], [-5.81, -1.22, 12.85], [-5.81, 2.06, 14.43], [-7.26, 0.44, 14.74], [-5.82, -0.05, 16.33], [-5.82, 2.12, 16.63], [-7.27, 1.6, 18.18], [-8.8, -0.08, 18.5], [-2.91, 2.94, 6.92], [-4.36, 1.4, 7.2], [-2.91, 0.86, 8.76], [-2.91, 3.02, 9.05], [-4.36, 2.51, 10.65], [-2.9, 0.9, 10.96], [-4.36, 0.39, 12.54], [-4.36, 2.57, 12.85], [-2.91, 2.06, 14.42], [-4.37, 0.45, 14.73], [-2.91, -0.04, 16.31], [-2.91, 2.12, 16.61], [-4.37, 1.65, 18.15], [-5.76, 0.04, 18.47], [-10.17, -0.84, 6.92], [-1.45, 1.4, 7.2], [-10.17, -2.93, 8.76], [-10.17, -0.77, 9.05], [-1.45, 2.51, 10.65], [-10.17, -2.89, 10.96], [-1.45, 0.39, 12.54], [-1.45, 2.57, 12.85], [-10.17, -1.73, 14.41], [-1.46, 0.44, 14.72], [-1.46, 3.73, 16.28], [-10.17, -1.69, 16.59], [-1.45, 1.61, 18.12], [-2.96, 0.04, 18.44], [-7.26, -0.84, 6.92], [-8.71, -2.39, 7.2], [-8.72, 0.86, 8.76], [-7.26, -0.77, 9.05], [-8.72, -1.28, 10.65], [-8.71, 0.9, 10.96], [-10.17, 0.39, 12.54], [-8.71, -1.22, 12.85], [-7.26, -1.73, 14.43], [-10.16, 0.44, 14.72], [-8.71, -0.06, 16.32], [-7.26, -1.69, 16.64], [-8.71, -2.21, 18.12], [-11.56, 0.0, 18.39], [-4.32, 0.67, 33.41], [-4.89, -1.7, 32.28], [-2.31, -0.74, 32.28], [-1.78, 1.62, 31.09], [-3.6, -1.22, 29.95], [-5.59, 0.2, 28.71], [-3.05, 1.14, 28.71], [-1.05, -0.27, 27.49], [-4.32, 0.67, 26.34], [-4.88, -1.7, 25.17], [-2.32, -0.74, 25.11], [-1.69, 1.65, 23.86], [-3.67, -1.29, 22.81], [-5.59, 0.22, 21.53], [-3.1, 1.05, 21.7], [-1.26, -0.41, 20.68], [-9.41, -1.22, 33.41], [-9.97, -3.6, 32.28], [-7.39, -2.64, 32.28], [-6.86, -0.27, 31.09], [-8.68, -3.12, 29.95], [-10.68, -1.69, 28.71], [-8.14, -0.75, 28.71], [-6.14, -2.17, 27.49], [-9.41, -1.22, 26.34], [-9.93, -3.59, 25.08], [-7.42, -2.65, 25.05], [-6.91, -0.29, 23.83], [-8.67, -3.05, 22.59], [-10.65, -1.66, 21.37], [-8.2, -0.67, 21.15], [-5.98, -2.07, 20.43]], "largest_force_eV_per_A": 0.035}, "run_times": ["structure search with the learned potential PET-MAD and D3 (88 atoms): 114 s on 16 vCPUs (AMD EPYC).", "r²SCAN+rVV10 relaxation of a slab in our DFT code, 3 runs (32 to 88 atoms): 61 to 376 s each on 16 vCPUs (Intel Xeon).", "r²SCAN+rVV10 single point of a slab in our DFT code, 3 runs (32 to 88 atoms): 62 to 333 s each on 16 vCPUs (Intel Xeon)."]}